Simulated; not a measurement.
{"series": "on W(110), with half a layer of O in threefold hollows (2×1): TiL₄ dissociates at its bond to L", "what_changes": "the ligand L", "about": "These values are gathered from the members' own records, and the series may have further members that aren't given here. A pair of members is compared in the methods that have both. The methods disagree on it if two put it in opposite orders, each by more than any stated margin, and it's otherwise too close to tell if one is within that margin. Signs are counted likewise. A percentage is null where the mean size is within the margin. Agreement between methods doesn't show that they're right.", "quantities": [{"quantity": "the largest rise on the whole way from the reactants to the products, any desorption included, in eV", "methods_and_checks": ["Plane-wave PAW DFT on slabs in the DFT code, with no zero-point terms. A learned potential proposed the structures, r²SCAN+rVV10 converged them, and any other method is a single point on those. This sort of step missed our check against measurements. Against 10 barriers from the gas to the dissociation of H₂, CH₄ and NH₃ on elemental metals, derived from experiments, r²SCAN+rVV10 was off by 0.34 eV on average (55% of their mean size), and too low in 9. Of 24 differences over 0.3 eV between those cases, r²SCAN+rVV10 had the right sign in 24, and was off by 0.26 eV (35%) on average. Most of the references are for a rigid face, where ours relaxes. That of H₂ on Ru is on the way in from the gas, where ours is a later saddle. No precursor was checked. RPBE has no dispersion term, so can put a state that dispersion binds, as it does a large adsorbed molecule, far too high. The methods' agreement is therefore also counted without it."], "members": [{"member": "Cl", "note": "No saddle was found.", "r²SCAN+rVV10": 0.0}, {"member": "NMe₂", "r²SCAN+rVV10": 0.12, "rev-vdW-DF2": 0.12, "RPBE": 2.0}]}, {"quantity": "the adsorption energy, in eV", "methods_and_checks": ["Plane-wave PAW DFT on slabs in the DFT code, with no zero-point terms. A learned potential proposed the structures, r²SCAN+rVV10 converged them, and any other method is a single point on those. This sort of step missed our check against measurements. Against 10 barriers from the gas to the dissociation of H₂, CH₄ and NH₃ on elemental metals, derived from experiments, r²SCAN+rVV10 was off by 0.34 eV on average (55% of their mean size), and too low in 9. Of 24 differences over 0.3 eV between those cases, r²SCAN+rVV10 had the right sign in 24, and was off by 0.26 eV (35%) on average. Most of the references are for a rigid face, where ours relaxes. That of H₂ on Ru is on the way in from the gas, where ours is a later saddle. No precursor was checked. RPBE has no dispersion term, so can put a state that dispersion binds, as it does a large adsorbed molecule, far too high. The methods' agreement is therefore also counted without it."], "members": [{"member": "Cl", "r²SCAN+rVV10": -1.63, "rev-vdW-DF2": -1.32, "RPBE": 0.34}, {"member": "NMe₂", "r²SCAN+rVV10": -1.98, "rev-vdW-DF2": -1.46, "RPBE": 1.82}], "agreement": {"margin": 0.03, "all methods but RPBE": {"on_each_member's_sign": {"agree": 2, "disagree": 0}, "on_each_pair's_order": {"agree": 1, "disagree": 0}}, "all methods": {"on_each_member's_sign": {"agree": 0, "disagree": 2}, "on_each_pair's_order": {"agree": 0, "disagree": 1}}, "rev-vdW-DF2 against r²SCAN+rVV10": {"on_each_member's_sign": {"agree": 2, "disagree": 0}, "on_each_pair's_order": {"agree": 1, "disagree": 0}, "mean_difference": 0.415, "mean_absolute_difference_as_percent_of_the_mean_size": 23.0, "mean_absolute_difference_in_changes_between_members_as_percent_of_their_mean_size": 60.0}, "RPBE against r²SCAN+rVV10": {"on_each_member's_sign": {"agree": 0, "disagree": 2}, "on_each_pair's_order": {"agree": 0, "disagree": 1}, "mean_difference": 2.88, "mean_absolute_difference_as_percent_of_the_mean_size": 159.8, "mean_absolute_difference_in_changes_between_members_as_percent_of_their_mean_size": 522.9}}}, {"quantity": "the reaction energy, in eV", "methods_and_checks": ["Plane-wave PAW DFT on slabs in the DFT code, with no zero-point terms. A learned potential proposed the structures, r²SCAN+rVV10 converged them, and any other method is a single point on those. This sort of step missed our check against measurements. Against 10 barriers from the gas to the dissociation of H₂, CH₄ and NH₃ on elemental metals, derived from experiments, r²SCAN+rVV10 was off by 0.34 eV on average (55% of their mean size), and too low in 9. Of 24 differences over 0.3 eV between those cases, r²SCAN+rVV10 had the right sign in 24, and was off by 0.26 eV (35%) on average. Most of the references are for a rigid face, where ours relaxes. That of H₂ on Ru is on the way in from the gas, where ours is a later saddle. No precursor was checked. RPBE has no dispersion term, so can put a state that dispersion binds, as it does a large adsorbed molecule, far too high. The methods' agreement is therefore also counted without it."], "members": [{"member": "Cl", "r²SCAN+rVV10": -2.61, "rev-vdW-DF2": -2.14, "RPBE": -0.13}, {"member": "NMe₂", "r²SCAN+rVV10": -3.3, "rev-vdW-DF2": -2.76, "RPBE": 0.57}], "agreement": {"margin": 0.03, "all methods but RPBE": {"on_each_member's_sign": {"agree": 2, "disagree": 0}, "on_each_pair's_order": {"agree": 1, "disagree": 0}}, "all methods": {"on_each_member's_sign": {"agree": 1, "disagree": 1}, "on_each_pair's_order": {"agree": 0, "disagree": 1}}, "rev-vdW-DF2 against r²SCAN+rVV10": {"on_each_member's_sign": {"agree": 2, "disagree": 0}, "on_each_pair's_order": {"agree": 1, "disagree": 0}, "mean_difference": 0.505, "mean_absolute_difference_as_percent_of_the_mean_size": 17.1, "mean_absolute_difference_in_changes_between_members_as_percent_of_their_mean_size": 10.1}, "RPBE against r²SCAN+rVV10": {"on_each_member's_sign": {"agree": 1, "disagree": 1}, "on_each_pair's_order": {"agree": 0, "disagree": 1}, "mean_difference": 3.17, "mean_absolute_difference_as_percent_of_the_mean_size": 107.4, "mean_absolute_difference_in_changes_between_members_as_percent_of_their_mean_size": 201.4}}}]}